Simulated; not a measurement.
{"formula": "C4H18B12", "space_group": "C2/c", "property": "band gap", "method": {"name": "HSE06, without phonons or spin–orbit coupling, but for the values that name the coupling", "program": "dft", "known_error": "In our tests on crystals of molecules or rare-gas atoms, HSE06's gap was 2 to 4.6 eV narrower than our G₀W₀'s and 3.8 narrower than one measured band gap, though 0.3 above one edge of absorption."}, "notes": ["HSE06's band edges were sought on its k-mesh, at points where the ground state's bands lie at or near their edges, and where its own levels pointed to a narrower gap. So a place that symmetry doesn't fix is usually taken from those bands, and is only rough.", "Coordinates of k are in the reciprocal axes of the conventional cell."], "structure": {"cell": {"a": 14.534, "b": 7.452, "c": 11.58, "beta": 114.41}, "sites": [["C", "8f", 0.101, 0.0751, 0.3068], ["C", "8f", 0.1883, 0.0545, 0.8683], ["H", "8f", -0.0014, 0.1286, 0.6255], ["H", "8f", 0.0853, 0.4929, 0.1125], ["H", "8f", 0.1016, 0.2209, 0.5094], ["H", "8f", 0.0968, 0.4154, 0.8779], ["H", "8f", 0.1334, 0.1205, 0.1144], ["H", "8f", 0.2092, 0.0612, 0.9702], ["H", "8f", 0.1664, 0.1887, 0.8291], ["H", "8f", 0.2262, 0.3084, 0.3643], ["H", "8f", 0.254, -0.0103, 0.3537], ["B", "8f", 0.0005, 0.0118, 0.1739], ["B", "8f", 0.0544, 0.2354, 0.3985], ["B", "8f", 0.0564, 0.4543, 0.3202], ["B", "8f", 0.0568, 0.3971, 0.1729], ["B", "8f", 0.0835, 0.8277, 0.667], ["B", "8f", 0.1374, 0.2881, 0.3125]], "relaxed_in": "r²SCAN+rVV10", "starting_structure": "a measured one from the Crystallography Open Database"}, "values": {"band_gap_eV": 5.05, "gap_type": "indirect", "valence_top_at": "zone-boundary point k = (0.5, 0.5, 0)", "conduction_bottom_at": "near k = (0.56, 0, −0.17)", "least_direct_gap_eV": 5.12, "least_direct_gap_at": "near k = (0, 0.44, 0)", "band_gap_with_spin_orbit_eV": 5.05}, "ground_state": {"method": "r²SCAN+rVV10", "program": "dft", "energy_above_hull_meV_per_atom": 48, "band_gap_eV": 4.3, "magnetic_order": "none"}, "notes_on_the_results": {"notes": ["Spin–orbit coupling doesn't change the gap in r²SCAN on this structure, and so is taken not to change HSE06's.", "The remaining notes are on the crystal's structure and ground state.", "Its volume ends 8% smaller than in the measured structure from which it began. The calculation leaves out thermal and zero-point expansion."]}, "run_times": {"this_property": ["HSE06 single point with band energies (68 atoms, 12 k-points, bands at 6 k-points): 22 s on 16 vCPUs (AMD EPYC).", "r²SCAN single point, 2 runs (68 atoms): 8 s (18 k-points) and 13 s (72 k-points) on 16 vCPUs (AMD EPYC).", "r²SCAN single point with band energies, 3 runs (68 atoms, 18 k-points): from 13 s (bands at 27 k-points) to 19 s (bands at 51 k-points) on 16 vCPUs (AMD EPYC), summing to 47 s.", "r²SCAN+SOC single point with band energies (68 atoms, 18 k-points, with a search for the band edges over many further k-points): 19 s on 16 vCPUs (AMD EPYC).", "Together these used 29 vCPU-minutes.", "Of these, the runs added for a study of the band edges with spin–orbit coupling (methods run: r²SCAN, r²SCAN+SOC) used 23 vCPU-minutes.", "A calculation may also rest on runs that weren't added for it."]}}